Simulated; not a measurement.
{"formula": "Sn2GeS4", "space_group": "P2_1/m", "property": "band gap under pressure", "method": {"name": "r²SCAN+rVV10, from cells of slightly less and more volume with the shape and atoms relaxed, at 0 K", "program": "dft", "known_error": "In our tests of r²SCAN on nine mostly stiff crystals without moments, the gap's dE/d ln V was on average 1.0 eV from the measured one and its dE/dP 7 meV per GPa, though a soft crystal's error per GPa can be many times that."}, "notes": ["Its molecules, chains or layers are only weakly bound to one another, so the modulus, and any slope per GPa, is rough.", "The slopes leave out spin–orbit coupling, which can change them.", "The remaining notes are on the crystal's structure and ground state.", "The gap in r²SCAN+rVV10 is typically 20 to 30% too narrow, by our tests."], "caution": "Some of these results are doubtful; see the notes after them.", "structure": {"cell": {"a": 6.607, "b": 6.518, "c": 8.371, "beta": 107.05}, "sites": [["Sn", "2e", 0.2164, 0.25, 0.4312], ["Sn", "2e", 0.2767, 0.25, 0.9392], ["Ge", "2e", 0.6954, 0.25, 0.2841], ["S", "2e", 0.874, 0.25, 0.5521], ["S", "2e", 0.9338, 0.25, 0.1452], ["S", "4f", 0.4696, 0.5059, 0.2057]], "relaxed_in": "r²SCAN+rVV10", "starting_structure": "a calculated one from the Alexandria database"}, "values": {"gap_slope_with_pressure_meV_per_GPa": -139, "gap_slope_with_log_volume_eV": 2.93, "least_direct_gap_slope_with_log_volume_eV": null, "hydrostatic_bulk_modulus_GPa": 21.1}, "ground_state": {"method": "r²SCAN+rVV10", "program": "dft", "energy_above_hull_meV_per_atom": 56, "band_gap_eV": 1.28, "band_gap_with_spin_orbit_eV": 1.27, "magnetic_order": "none"}, "notes_on_the_results": {"notes": ["With 2% less and more volume (steps of 0.02 in ln V), and the shape and atoms relaxed, the pressure changes by +0.45 and −0.39 GPa, which is a bulk modulus of 21.1 GPa. Each 1% of volume changes a by 0.32%, b by 0.20% and c by 0.46%, and the angles too.", "The r²SCAN+rVV10 gap changes by −62 meV when squeezed and by +56 meV when stretched, so dE/d ln V is 2.93 eV and dE/dP is −139.3 meV per GPa.", "The least direct gap changes by −68 meV when squeezed and by +14 meV when stretched. Those make no single slope. The squeezed side alone gives a dE/d ln V of 3.42 eV and the stretched side 0.68, and neither counts as a result.", "A small strain leads to a lower energy, so the structure may be unstable, and these results are for it with its symmetry kept.", "The remaining notes are on the crystal's structure and ground state.", "Another structure of this formula, one built by analogy with a form of Sn₂SiS₄, in space group P2_1/c, lies 34 meV per atom below the crystal."]}, "run_times": {"this_property": ["r²SCAN+rVV10 relaxation in a fixed cell, 9 runs (14 atoms, 120 k-points): from 11 s (4 steps) to 40 s (6 steps) on 16 vCPUs, summing to 4.0 min.", "r²SCAN+rVV10 single point with band energies, 3 runs (14 atoms, bands at 52 k-points): from 7 s (24 k-points) to 13 s (30 k-points) on 16 vCPUs (Intel Xeon), summing to 31 s.", "Together these used 72 vCPU-minutes."]}}